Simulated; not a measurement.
{"formula": "RbKAuI", "space_group": "R3m", "property": "refractive index and optical absorption", "method": {"name": "r²SCAN+rVV10 by independent particles, moved to HSE06's gap, without excitons, local fields, phonons or spin–orbit coupling", "program": "dft", "known_error": "In our tests on 54 crystals with direct gaps over 1.2 eV, it missed the refractive index measured below the gap by 3% on average, while Abbe numbers were about a quarter too high, and absorption near the edge was often only half the measured."}, "notes": ["If p, d or f levels of Au and I form a band edge, spin–orbit coupling mixes them, which can shrink the spread between polarisations.", "The onsets share the error of HSE06's gap. In our tests on 150 semiconductors to which it gave 1 to 4 eV, HSE06 missed the measured gap by 0.3 eV on average, and was up to about 1 eV too narrow in ionic ones.", "Coordinates of k are in the reciprocal axes of the conventional cell.", "The remaining notes are on the crystal's structure and ground state.", "In our tests on compounds of Rh, Ir, Pd, Pt or Au with oxygen or a halogen, the gap in r²SCAN+rVV10 was typically 30 to 50% narrower than HSE06's, which may itself be too wide."], "caution": "Some of these results are doubtful; see the notes after them.", "structure": {"cell": {"a": 4.764, "c": 25.508}, "sites": [["Rb", "3a", 0, 0, 0], ["K", "3a", 0, 0, 0.1599], ["Au", "3a", 0, 0, 0.7502], ["I", "3a", 0, 0, 0.5755]], "relaxed_in": "r²SCAN+rVV10", "starting_structure": "a calculated one from the Alexandria database"}, "values": {"refractive_index_at_long_wavelengths": 1.94, "electronic_permittivity": 3.75, "refractive_index_at_589_nm": 2.06, "refractive_index_at_589_nm_by_polarisation": {"across c": 2.06, "along c": 2.05}, "birefringence_at_long_wavelengths": 0.005, "birefringence_at_589_nm": 0.018, "abbe_number": 9.6, "onset_of_direct_absorption_at_1_per_μm_eV": 3.43, "onset_above_band_gap_eV": 0.13, "onset_of_direct_absorption_at_10_per_μm_eV": 3.48, "direct_absorption_at_589_nm_per_μm": 0, "efficiency_of_an_ideal_solar_cell_0.5_μm_thick_by_direct_absorption_percent": 1.5}, "ground_state": {"method": "r²SCAN+rVV10", "program": "dft", "energy_above_hull_meV_per_atom": 98, "magnetic_order": "none"}, "notes_on_the_results": {"notes": ["Every transition is moved up by 0.24 eV, which makes the least direct gap 3.43 eV, as in HSE06. The band gap in HSE06 is 3.30 eV, and without phonons nothing is absorbed between the two.", "The transition across r²SCAN+rVV10's least direct gap, at the zone-boundary point k = (0, 0.5, 1), is allowed: its Kane energy 2|p|²/m is 2.95 eV, as a mean over polarisations (4.4 across c and 0.06 along c).", "Some polarisation reaches 1 per μm at 3.43 eV, and at 3.53 eV all of them do, a spread of 0.10 eV. By axis, it is first reached at 3.43 eV across c and 3.53 eV along c.", "Up to 10 eV, the mean ε₂, smoothed by 0.1 eV, has peaks of 5.0 at 3.8 eV, 5.6 at 5.1 eV, 3.3 at 6.1 eV and 3.3 at 9.3 eV.", "Spin–orbit coupling, which is left out, narrows the least direct gap by 0.06 eV, and may move the onsets by as much."]}, "run_times": {"this_property": ["HSE06 single point with band energies (4 atoms, 32 k-points, bands at 1 k-point): 13 s on 16 vCPUs (Intel Xeon).", "r²SCAN+rVV10 single point with independent-particle optics (4 atoms, 108 k-points, 56 bands, k·p interpolation between the k-points): 24 s on 4 vCPUs (Intel Xeon).", "r²SCAN+rVV10 single point with independent-particle optics (4 atoms, 108 k-points, 1 k-point for the optics, 12 empty bands): 22 s on 4 vCPUs (Intel Xeon).", "Together these used 6.5 vCPU-minutes."]}}